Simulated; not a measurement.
{"formula": "Ag4Au8Ga", "space_group": "Pmm2", "property": "Bader charges", "method": {"name": "r²SCAN, with Bader's analysis of the density", "program": "our DFT code", "known_error": "In our tests on over 100 crystals, our DFT code's and VASP's mean charges of an element differed by 0.01 e in the median, and by about 0.3 e at most, in perchlorates, where our DFT code's match a calculation with all the electrons."}, "notes": ["Sites are numbered by element in the order of the structure's list, and are given only where an element's atoms differ by 0.05 e or more.", "A Bader charge is not an oxidation state: in a salt it's usually smaller, and in an alloy it also counts how the atoms share the space.", "Our own script averages the atoms' charges, and gives any maximum of the density on a bond between two like atoms of a non-metal or metalloid to those atoms.", "Electrons between the atoms, as in an electride, count as an atom's unless the density has a maximum there.", "The values leave out spin–orbit coupling."], "structure": {"cell": {"a": 4.045, "b": 4.054, "c": 14.597}, "sites": [["Ag", "1a", 0, 0, 0], ["Ag", "1b", 0, 0.5, 0.4324], ["Ag", "1c", 0.5, 0, 0.1436], ["Ag", "1d", 0.5, 0.5, 0.5842], ["Au", "1a", 0, 0, 0.2886], ["Au", "1a", 0, 0, 0.5712], ["Au", "1b", 0, 0.5, 0.1428], ["Au", "1b", 0, 0.5, 0.8502], ["Au", "1c", 0.5, 0, 0.4334], ["Au", "1c", 0.5, 0, 0.8505], ["Au", "1d", 0.5, 0.5, 0.287], ["Au", "1d", 0.5, 0.5, 1.0002], ["Ga", "1a", 0, 0, 0.7369]], "relaxed_in": "r²SCAN", "starting_structure": "a calculated one from the Alexandria database"}, "values": {"mean_charges_e": {"Ag": 0.26, "Au": -0.22, "Ga": 0.72}, "charges_of_unlike_sites_e": {"Au1": -0.1, "Au2": -0.44, "Au3": -0.16, "Au4": -0.3, "Au5": -0.17, "Au6": -0.3, "Au7": -0.1, "Au8": -0.18}, "mean_basin_volumes_Å3": {"Ag": 16.6, "Au": 19.6, "Ga": 16.4}}, "ground_state": {"method": "r²SCAN", "program": "our DFT code", "energy_above_hull_meV_per_atom": 53, "magnetic_order": "none"}, "run_times": {"this_property": ["Our DFT code, r²SCAN single point with Bader charges (13 atoms, 396 k-points): 35 s on 16 vCPUs (Intel Xeon)."]}}